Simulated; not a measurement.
{"formula": "NiCl2·6H2O", "space_group": "C2/m", "property": "refractive index and optical absorption", "method": {"name": "r²SCAN+U+rVV10 by independent particles, moved to HSE06's gap, without excitons, local fields, phonons or spin–orbit coupling", "program": "dft", "known_error": "We have no test on magnets, and in our tests on 54 other crystals with direct gaps over 1.2 eV, it missed the refractive index measured below the gap by 3% on average."}, "notes": ["In a magnet one shift for all transitions is crude, and those within an ion's own shell, which colour many such crystals, are missing.", "The onsets share the error of HSE06's gap. In our tests on 44 magnetic insulators of 3d metals, HSE06 missed the measured gap, mostly an edge of absorption, by 0.7 eV on average, and was usually too wide.", "The remaining notes are on the crystal's structure and ground state.", "In our tests on oxides of divalent Mn or Ni, the gap in r²SCAN with a U was mostly too narrow, by up to 1.8 eV.", "r²SCAN+U+rVV10 can choose the wrong magnetic order, or give one to a crystal that really has none."], "structure": {"cell": {"a": 10.215, "b": 6.965, "c": 6.415, "beta": 123.3}, "sites": [["Ni", "2a", 0, 0, 0], ["O", "4i", 0.2881, 0, 0.7079], ["O", "8j", 0.0353, 0.2012, 0.2612], ["H", "4i", 0.185, 0, 0.5531], ["H", "4i", 0.2716, 0, 0.8448], ["H", "8j", 0.0574, 0.2656, 0.7648], ["H", "8j", 0.1066, 0.3063, 0.2813], ["Cl", "4i", 0.277, 0, 0.1794]], "relaxed_in": "r²SCAN+U+rVV10 (U = 2.4 eV on Ni)", "starting_structure": "a measured one from the Crystallography Open Database"}, "values": {"refractive_index_at_long_wavelengths": 1.59, "electronic_permittivity": 2.51, "refractive_index_at_589_nm": 1.6, "refractive_index_at_589_nm_by_polarisation": {"at 22° from c": 1.57, "along b": 1.58, "at 11° from a": 1.65}, "birefringence_at_long_wavelengths": 0.074, "birefringence_at_589_nm": 0.078, "abbe_number": 57, "onset_of_direct_absorption_at_1_per_μm_eV": 5.47, "onset_above_band_gap_eV": 0.06, "onset_of_direct_absorption_at_10_per_μm_eV": 6.6, "direct_absorption_at_589_nm_per_μm": 0, "efficiency_of_an_ideal_solar_cell_0.5_μm_thick_by_direct_absorption_percent": 0.0}, "measured": ["Measured: refractive index 1.57 (at 589 nm, 298 K).", "Measured: refractive index 1.617 (nickelbischofite, at 589 nm, single value for biaxial crystal).", "Measured: refractive index 1.57 (monoclinic, at 589 nm, single value listed)."], "ground_state": {"method": "r²SCAN+U+rVV10", "program": "dft", "energy_above_hull_meV_per_atom": 0, "magnetic_order": "antiferromagnetic"}, "notes_on_the_results": {"notes": ["Every transition is moved up by 1.12 eV, which makes the least direct gap 5.47 eV, as in HSE06. The band gap in HSE06 is 5.41 eV, and without phonons nothing is absorbed between the two.", "The transition across r²SCAN+U+rVV10's least direct gap is forbidden or nearly so: its Kane energy 2|p|²/m is under 0.01 eV. The first transition at that point whose mean Kane energy is 1 eV or more lies 1.44 eV higher.", "The polarisations' onsets lie close together: their spread, from where one reaches 1 per μm to where all do, is 0.02 eV.", "Up to 12 eV, the mean ε₂, smoothed by 0.1 eV, has peaks of 1.2 at 6.8 eV and 3.0 at 10.8 eV."]}, "run_times": {"this_property": ["HSE06 single point with band energies (42 atoms, 18 k-points, bands at 5 k-points, spin-polarised): 39 s on 16 vCPUs (AMD EPYC).", "r²SCAN+U+rVV10 single point with independent-particle optics (42 atoms, 108 k-points, 187 bands, k·p interpolation between the k-points, spin-polarised): 72 s on 16 vCPUs (AMD EPYC).", "r²SCAN+U+rVV10 single point with independent-particle optics (42 atoms, 108 k-points, 1 k-point for the optics, 72 empty bands, spin-polarised): 50 s on 16 vCPUs (AMD EPYC).", "Together these used 43 vCPU-minutes."]}}